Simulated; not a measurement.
{"film": "amorphous In–Ga–Zn oxide (In:Ga:Zn = 3:1:2)", "defect": "one added H", "series": "Added H atoms in amorphous In–Ga–Zn oxide (In:Ga:Zn = 3:1:2), from site to site", "method": "Plane-wave PAW DFT in our DFT code, at the one k-point (¼, ¼, ¼) and at the film's own fixed lattice. r²SCAN found the structures, with the middle of a smooth cutoff at 330 eV in the searches and then at 540 eV. HSE06, DD-PBE0 and HISS are single points at those structures, at 510 eV. DD-PBE0 has 1/ε∞ = 0.26 of exact exchange, by the film's calculated ε∞, and HISS is a double range-separated hybrid. An even number of electrons was relaxed without spin, and then tested for a lower magnetic state in r²SCAN, but in the hybrids only at saddles with a narrow gap. \"HSE06, relaxed\" is no single point, but has each structure converged again in HSE06. At each charge DFT relaxed starting structures about the site, and for a full shell that stayed there a learned potential proposed more. The lowest form at the site was taken, which needn't be the lowest in the cell. Where hops were searched, it then settled, step by step, into any lower minimum that it reaches with its electrons kept, either over less than 0.2 eV or, if that minimum is no hop away, by a way no higher than its lowest hop. Values are for the settled form unless they say otherwise. H was searched throughout one sphere, of radius 3.5 Å about an O, so its forms lie at different places. At +1 it's a hydroxyl. At −1 it was searched as H⁻ on metal, and separately as a hydroxyl beside two electrons that metals trap within 4.2 Å of the H, and a level takes the lower of those in each method unless it says otherwise. That second search mostly began by drawing two metals together as the O between them made way. It had no learned potential, hops or settling, so how fast its form arises is unknown, and charge 0 wasn't started from it. A formation energy has the Fermi level at the conduction edge, counts O from ½O₂ and H from ½H₂ at rest, and has Kumagai and Oba's correction for a charge's images. A level (q/q′) is the Fermi level at which those charges tie. Levels are counted from the same method's conduction edge in the perfect cell, with its atoms at rest, so a negative one is in the gap and a positive one in the band. That edge is at Γ, from a 2×2×2 mesh. Electrons that spread over more than a quarter of the atoms are the band's, and give no value. Atoms' shares and charges, lengths and harmonic wavenumbers are r²SCAN's. A free energy adds the ideal gas and three modes for each atom that comes or goes, and no other change in the film's vibrations or edges. To see whether the glass itself had relaxed, each full shell's form was undone, with any missing O put back in the best of up to 25 holes. A form one hop away wasn't, and may include such a gain. It's the end of one of the lowest few hops, and others may end lower. In, Ga and Zn count as bonded to O within 2.65, 2.35 and 2.5 Å, and to H within 2.45, 2.2 and 2.25. A bond to O is broken or made if it passes that by 0.15 Å on both sides. Coordinates are in Å from the O, the vacant site, the H or the middle of two H.", "film's_making": "The film is modelled by 7 cubic, periodic and stoichiometric cells of 168 atoms, with no surface and no hydrogen of their own. A learned potential cooled each from a melt, at 10 K/ps from 1,900 to 700 K, at no pressure. 1 more of this film's cells was dropped for beginning to crystallise. r²SCAN relaxed the cells to zero pressure, though a cube keeps a shear stress of about 1 GPa, and aged them: it put a vacancy (neutral, and +2) or a proton at each O, or a hydride beside each metal atom, relaxed, undid that and relaxed again, and kept any form that was over 0.04 eV lower with no O–O or metal–metal bond. A wider search can still find lower ones. A sputtered or ALD film isn't made so, and its structure may differ.", "known_errors": "At 34 sites r²SCAN's search was repeated with twice the effort and another seed. Of their 60 forms, 49 kept their energy within 0.05 eV. Seven came out lower, by up to 0.4 eV (about 30% of r²SCAN's gap), and four higher, by up to 0.75. Forms in five compositions were relaxed again in cells eight times as large, in r²SCAN at the lower cutoff and with no new search. Some bare vacancies then gave their electrons to the band, and fell by 0.4 to 1.5 eV (30% of r²SCAN's gap or more), so the small cell can hold forms that a film wouldn't. They were all three neutral ones whose filled level lay within 0.3 eV of the conduction edge, three of 13 from there to 0.7, and seven of nine at +1 within 0.6, but none of 13 deeper forms. With electrons kept at the defect, 39 levels moved by 0.05 eV (root mean square; 4% of that gap), and 81 formation energies by 0.06, but 20 others, in which more than five atoms move over 0.5 Å, by 0.18 (15%). At the same structures, 16 r²SCAN levels differed in VASP by 0.04 eV, and 40 formation energies by 0.07 (root mean squares; 3 and 5% of the gap). From each method's conduction edge, 29 levels lay on average 0.57 eV higher in r²SCAN than in the RPA with G₀W₀'s edge, and 0.40 higher in HSE06 (19 and 14% of G₀W₀'s gap). DD-PBE0's and HISS's differed from the RPA's by 2 and 5% of it (root mean squares), though their gaps are 17% wider. Those tests were made before the hydroxyl was searched at −1. With about twice the starts its energy stayed within 0.05 eV at 17 of 24 sites, fell at six, by up to 0.3 eV (about 25% of r²SCAN's gap), and rose at one, by 0.4. A site then also starts from the whole cell's other minima, which lowered about one in eight, by a median of 0.3 eV and up to 1.2. Others may be missed by as much. In cells eight times as large, 20 forms with two electrons trapped beside one H were relaxed again too. Five of the nine whose filled level lay over r²SCAN's conduction edge or within 0.3 eV of it gave them to the band, but none of 11 deeper ones. With their electrons kept, their levels moved by 0.05 eV (root mean square; 3% of r²SCAN's gap). With the hydroxyl, 13 r²SCAN levels differed in VASP by 0.02 eV (2% of the gap), and 11 lay on average 0.57 eV over the RPA's, HSE06's 0.36 over, DD-PBE0's 0.04 under and HISS's 0.06 over (19, 12, 1 and 2% of G₀W₀'s gap). The correction for images puts its whole charge at the H, which by a model of two point charges lowers its level by about 0.02 eV.", "lab_check": "We found no measured thermodynamic level or formation energy of this defect in an amorphous film, so those and their trends with composition are unchecked. r²SCAN and HSE06 make H a shallow donor in crystalline ZnO, In₂O₃ and β-Ga₂O₃, as H or muonium is observed to be, while DD-PBE0 and HISS put its (+1/−1) level 0.3 eV under β-Ga₂O₃'s conduction edge. In dense amorphous InGaZnO₄ each method makes the lowest H⁺ stabler than the lowest H⁻ up to the conduction edge, in all eight cells, and in HSE06 no neutral atom was stable at any of 58 sites, as measured carriers and muons imply. A hydroxyl beside two trapped electrons, which was searched after that check, is stabler than the cell's lowest H⁺ at the edge in one of them in DD-PBE0 and HISS, and in none in r²SCAN or HSE06. With no bar set, H⁻'s filled level there (at the 50 or so sites where it stood out from the valence band) was on average 27% shallower in HSE06 than a measured state that grows with H but may be OH's, and 3 to 6% deeper in HISS and DD-PBE0. Five of hydrogen's harmonic wavenumbers in crystalline ZnO and In₂O₃ were 5.3% from measured ones in r²SCAN (root mean square, with the stretches' anharmonicity taken out), which just misses our bar of 5%. HSE06's gap of amorphous InGaZnO₄ is 21% under measured ones, and DD-PBE0's and HISS's are 8 to 9% over.", "cell": {"atoms": "In36 Ga12 Zn24 O96", "side_Å": 12.87, "film's_density_g/cm³": 6.19}, "site": "cell 2, site 145, an O that was chosen at random, apart from its cell's others", "cell's_gap_eV": {"r²SCAN": 1.08, "HSE06": 2.16, "DD-PBE0": 2.94, "HISS": 3.06, "HSE06, relaxed": 2.2}, "calculated_static_permittivity_in_the_correction": 13.9, "charges": [{"charge": "+1", "starting_structures": "55, of which 18 went to another place or bonding", "hydrogen_is": "a hydroxyl", "hydrogen": [{"nearest_O_Å": 0.972, "next_O_Å": 2.37, "between_those_O_Å": 2.9, "nearest_O's_metals": "In at 2.32 Å (6 O), In at 2.34 Å (6 O), In at 2.36 Å (6 O)", "Bader_charge_e": 0.57}], "from_the_chosen_site_Å": 3.31, "film's_change": {"furthest_move": "O by 0.28 Å", "bonds_broken": "1 In–O"}, "atoms_within_3.5_Å_xyz": "H 0.00 0.00 0.00; O -0.49 0.24 0.80; O 0.95 1.88 -1.09; O 1.95 -1.59 0.59; In -0.82 2.45 0.17; In 1.04 -0.74 2.28; In -1.93 -1.64 0.97; O -0.72 -2.86 -0.83; In 1.19 0.46 -2.85; O -2.77 -1.09 -1.05; O -0.28 -2.47 2.08; In 2.31 2.22 0.57; O -2.07 2.14 -1.59; O -0.73 -0.27 -3.32; Zn 3.22 -0.93 -0.79; O 2.21 1.10 2.41", "H's_wavenumbers_cm⁻¹": [3671, 876, 735], "formation_energy_eV": {"r²SCAN": -1.13, "HSE06": -0.96, "DD-PBE0": -0.63, "HISS": -0.6, "HSE06, relaxed": -0.89}, "of_which_the_images'_correction_in_r²SCAN_eV": 0.1, "to_add_for_a_free_energy_eV": {"for its H, against 0.05 bar of H₂": {"100 °C": 0.44, "250 °C": 0.57}}}, {"charge": "0", "searched_without": "any start from the hydroxyl beside trapped electrons, which with one electron may be a form too, and the lowest", "starting_structures": "2, of which 2 gave electrons to the conduction band", "no_form": "r²SCAN found none here, and the hybrids weren't tried."}, {"charge": "−1", "searched_as": "H⁻ on metal", "starting_structures": "45, of which 7 went to another place or bonding and 13 gave electrons to the conduction band", "hydrogen_is": "H on metal", "hydrogen": [{"nearest_O_Å": 2.669, "its_metals": "Zn at 1.65 Å (3 O), Zn at 1.72 Å (4 O)", "Bader_charge_e": -0.43}], "from_the_chosen_site_Å": 2.52, "film's_change": {"furthest_move": "Zn by 2.15 Å", "move_over_0.5_Å": "1 Zn, 4 O and 1 In", "bonds_broken": "5 In–O, 1 Ga–O and 2 Zn–O", "bonds_made": "5 In–O, 2 Ga–O and 1 Zn–O"}, "atoms_within_3.5_Å_xyz": "H 0.00 0.00 0.00; Zn -0.79 1.01 -1.04; Zn 0.16 -0.04 1.72; O 1.34 1.67 1.59; O -1.79 -0.55 1.94; O 1.88 1.02 -1.70; O 1.04 -2.27 -1.18; O -0.83 0.01 -2.81; In 1.20 -0.70 -2.63; O -2.68 1.29 -0.69; O -0.07 2.91 -0.99; O 1.02 -1.65 2.48; O -2.63 -1.60 -0.77; In 3.06 1.06 0.15; Ga 0.96 3.16 0.52; In 1.99 -2.70 0.82", "H's_wavenumbers_cm⁻¹": [1585, 896, 673], "highest_filled_Kohn–Sham_level_with_over_8%_on_H,_where_near_or_over_the_valence_edge_eV": {"r²SCAN": -0.88, "HSE06": -1.83, "DD-PBE0": -2.6, "HISS": -2.64}, "formation_energy_eV": {"r²SCAN": 1.38, "HSE06": 1.33, "DD-PBE0": 1.0, "HISS": 1.11}, "of_which_the_images'_correction_in_r²SCAN_eV": 0.12}, {"charge": "−1", "searched_as": "a hydroxyl beside two trapped electrons", "starting_structures": "101, of which 64 gave electrons to the conduction band, 6 went to another place or bonding and 7 trapped their charge elsewhere in the film", "hydrogen_is": "a hydroxyl", "hydrogen": [{"nearest_O_Å": 0.977, "next_O_Å": 3.05, "between_those_O_Å": 2.88, "nearest_O's_metals": "Ga at 1.89 Å (4 O), In at 2.13 Å (5 O)", "Bader_charge_e": 0.56}], "trapped_electrons": {"of_the_highest_filled_level": "In with 3 O has 27% (and gains 0.82 e)"}, "from_the_chosen_site_Å": 3.35, "film's_change": {"furthest_move": "O by 0.88 Å", "move_over_0.5_Å": "1 O", "bonds_broken": "2 In–O", "bonds_made": "1 Zn–O"}, "atoms_within_3.5_Å_xyz": "H 0.00 0.00 0.00; O 0.27 -0.18 -0.92; Ga 1.07 -1.89 -0.90; In 1.46 -0.37 2.09; In 0.77 1.58 -2.00; O -0.38 -2.97 -0.60; O -2.16 -1.62 1.65; Zn -2.66 0.79 -1.80; O -3.27 0.52 -0.07; O -1.84 1.27 2.50; O 2.71 -1.98 -0.08; O 1.34 3.05 -0.71; O -1.26 1.68 -2.71", "H's_wavenumbers_cm⁻¹": [3473, 1005, 542], "trapped_electrons'_Kohn–Sham_level_eV": {"r²SCAN": 0.34, "HSE06": 0.03, "DD-PBE0": -0.62, "HISS": -0.2, "HSE06, relaxed": -0.21}, "formation_energy_eV": {"r²SCAN": 0.5, "HSE06": 0.24, "DD-PBE0": -0.07, "HISS": -0.07, "HSE06, relaxed": 0.21}, "of_which_the_images'_correction_in_r²SCAN_eV": 0.08, "relaxed_at_+1,_in_r²SCAN_at_the_lower_cutoff": {"over_the_form_given_at_+1_eV": 0.0, "film's_furthest_atom_from_its_first_place_Å": 0.71}}], "level_(+1/−1)_from_the_conduction_edge_eV": {"r²SCAN": 0.81, "HSE06": 0.6, "DD-PBE0": 0.28, "HISS": 0.27, "HSE06, relaxed": 0.55}, "that_level_with_each_form_at_−1_eV": {"searched as H⁻ on metal": {"r²SCAN": 1.25, "HSE06": 1.15, "DD-PBE0": 0.81, "HISS": 0.86}, "searched as a hydroxyl beside two trapped electrons": {"r²SCAN": 0.81, "HSE06": 0.6, "DD-PBE0": 0.28, "HISS": 0.27, "HSE06, relaxed": 0.55}}, "stable_charge_at_the_conduction_edge,_before_any_hop": {"r²SCAN": "+1", "HSE06": "+1", "DD-PBE0": "+1", "HISS": "+1", "HSE06, relaxed": "+1"}, "those_methods_agree_on_it": true, "notes": ["In the first form at −1, relaxing in HSE06 led to another structure, with a move of 0.6 Å, so that has no value.", "In the first form at −1, the film doesn't go back once the defect is undone, but in r²SCAN stays 0.21 eV over where it began.", "In the second form at −1, in r²SCAN, HSE06, HISS and relaxed HSE06, the highest filled level lies over the conduction edge or within 0.3 eV of it, so in a larger cell the band may take its electrons."], "note_on_the_runs": "A run of rough relaxations has up to four, with the time of all and the steps of the longest.", "run_times": ["rough r²SCAN relaxations of a search, in our DFT code, 32 runs (168 to 169 atoms): 39 to 800 s each on 8 vCPUs (AMD EPYC).", "relaxations with a learned potential, and not DFT, 2 runs (169 atoms): 7 s each on one shared H100.", "r²SCAN relaxation and single point, in our DFT code, 5 runs (168 to 169 atoms): 182 to 366 s each on 8 vCPUs (AMD EPYC).", "single points in HSE06, DD-PBE0, HISS, with the search for lower states, in our DFT code, 3 runs (168 to 169 atoms): 41 to 58 s each on one H200.", "HSE06 relaxation and single point, in our DFT code, 3 runs (168 to 169 atoms): 26 to 33 s each on one H200.", "r²SCAN force constants by finite differences, in our DFT code, 3 runs (169 atoms): 321 to 435 s each on 8 vCPUs (AMD EPYC).", "the molecule H₂ in each method, in our DFT code (2 atoms): 46 s on one H200.", "rough r²SCAN relaxations of a search, in our DFT code, 28 runs (168 to 169 atoms): 107 to 1,561 s each on 4 vCPUs (AMD EPYC, Intel Xeon).", "single points in HSE06, DD-PBE0, HISS, with the search for lower states, in our DFT code (169 atoms): 45 s on one H100.", "HSE06 relaxation and single point, in our DFT code (169 atoms): 25 s on one H100.", "single points in r²SCAN, HSE06, DD-PBE0, HISS, with the search for lower states, in our DFT code (168 atoms): 122 s on one H200.", "single points in HSE06, with the search for lower states, in our DFT code (168 atoms): 47 s on one H200."]}